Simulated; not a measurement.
{"formula": "HfCrZn4", "space_group": "F-43m", "property": "magnetic moments under pressure", "method": {"name": "r²SCAN, from cells of slightly less and more volume with the shape and atoms relaxed, at 0 K", "program": "dft", "known_error": "In our tests of r²SCAN on three strongly magnetic metals, the net moment's fall with pressure was within 12% of the measured one in two of them, but three times too small in YFe₂, and in 29 crystals whose d ln m/d ln V was 1 or more, another meta-GGA found no magnetic order in half, and typically differed by a factor of two in the rest."}, "notes": ["The values leave out spin–orbit coupling.", "The remaining notes are on the crystal's structure and ground state.", "r²SCAN puts the magnetic metals Cr, Fe and Co too low in energy beside many of their compounds, so one that has been made can seem unstable, most of all where that element is among its competing phases.", "r²SCAN can give a metal moments that are too large, or that the real one lacks, and can choose the wrong order."], "values": {"log_moment_slope_with_log_volume": 1.33, "hydrostatic_bulk_modulus_GPa": 115}, "structure": {"cell": {"a": 7.096}, "sites": [["Hf", "4a", 0, 0, 0], ["Cr", "4c", 0.25, 0.25, 0.25], ["Zn", "16e", 0.6246, 0.6246, 0.6246]], "relaxed_in": "r²SCAN", "starting_structure": "a calculated one from the Alexandria database"}, "ground_state": {"method": "r²SCAN", "program": "dft", "energy_above_hull_meV_per_atom": 70, "magnetic_order": "ferromagnetic"}, "notes_on_the_results": {"notes": ["With 2% less and more volume (steps of 0.02 in ln V), and the shape and atoms relaxed, in the same magnetic order, the pressure changes by +2.40 and −2.18 GPa, which is a bulk modulus of 115 GPa.", "The integral of the spin density's size, which is 0.78 μB per atom, changes by −2.66% when squeezed and by +2.65% when stretched, so d ln m/d ln V is 1.33. The net moment changes by −0.001 and +0.004 μB per formula unit."]}, "run_times": {"this_property": ["r²SCAN relaxation in a fixed cell, 3 runs (6 atoms, 1,024 k-points, spin-polarised): from 10 s to 17 s (both of those: 2 steps) on 16 vCPUs (Intel Xeon), summing to 39 s."]}}